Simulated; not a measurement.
{"formula": "Y2RhSbO7", "space_group": "Imma", "property": "Seebeck coefficient against doping and temperature", "of": {"carriers": "electrons"}, "method": {"name": "Boltzmann equation at a constant relaxation time, on r²SCAN's bands with spin–orbit coupling", "program": "The DFT code and BoltzTraP2 26.3.1", "known_error": "In our only tests with gaps over 1 eV in r²SCAN, on three oxides and TiCoSb, whose gaps reach 2.2 eV, it fell short of all 14 measured coefficients, typically by a third."}, "notes": ["BoltzTraP2 interpolated the bands from 126 k-points that symmetry leaves distinct, and misses further points near the edges by about 1 meV.", "Each mass is that of one parabolic band with as many electrons and the same conductivity or Seebeck coefficient.", "The values without an axis are for grains of all orientations side by side.", "While one sign of carrier conducts, the coefficient depends on how the relaxation time changes with energy, and not on its length. The second set of values has scattering in proportion to the density of states, which in doped crystals missed measurements by more, nearly always falling short, and sometimes had the wrong sign.", "Doping only moves the Fermi level in the static crystal's bands, which is crude at 10²¹ per cm³. Phonon drag and polarons are left out, and whether the crystal can be so doped or so heated isn't calculated.", "The remaining notes are on the crystal's structure and ground state.", "In our tests on compounds of Rh, Ir, Pd, Pt or Au with oxygen or a halogen, the gap in r²SCAN was typically 30 to 50% narrower than HSE06's, which may itself be too wide."], "structure": {"cell": {"a": 7.197, "b": 7.319, "c": 10.195}, "sites": [["Y", "4a", 0, 0, 0], ["Y", "4c", 0.25, 0.25, 0.25], ["Rh", "4d", 0.25, 0.25, 0.75], ["Sb", "4b", 0, 0, 0.5], ["O", "4e", 0, 0.25, 0.1286], ["O", "4e", 0, 0.25, 0.4232], ["O", "4e", 0, 0.25, 0.8486], ["O", "16j", 0.2056, 0.0332, 0.6261]], "relaxed_in": "r²SCAN", "starting_structure": "a guess, made by putting other elements into another crystal's structure, and relaxing or resizing it with learned potentials"}, "values": {"net_doping_per_cm3": [1e+18, 1e+19, 1e+20, 1e+21], "seebeck_coefficient_microvolt_per_K": {"300 K": [-470, -276, -117, -62], "600 K": [-603, -407, -228, -106], "900 K": [-687, -492, -301, -141]}, "seebeck_coefficient_with_scattering_by_density_of_states_microvolt_per_K": {"300 K": [-410, -218, -56, 28], "600 K": [-508, -312, -125, 11], "900 K": [-579, -383, -190, -28]}, "seebeck_coefficient_by_axis_microvolt_per_K": {"a": {"300 K": [-475, -282, -128, -82], "600 K": [-622, -426, -248, -113], "900 K": [-694, -504, -311, -139]}, "b": {"300 K": [-468, -274, -111, -46], "600 K": [-591, -394, -214, -101], "900 K": [-679, -483, -293, -142]}, "c": {"300 K": [-470, -277, -119, -64], "600 K": [-606, -410, -231, -108], "900 K": [-690, -495, -304, -142]}}, "conductivity_over_relaxation_time_1e18_per_ohm_m_s": {"300 K": [0.034, 0.34, 3.0, 16], "600 K": [0.025, 0.24, 2.2, 14], "900 K": [0.017, 0.17, 1.6, 11]}, "conductivity_over_relaxation_time_by_axis_1e18_per_ohm_m_s": {"a": {"300 K": [0.019, 0.18, 1.7, 12], "600 K": [0.015, 0.15, 1.4, 10], "900 K": [0.011, 0.11, 1.0, 8.1]}, "b": {"300 K": [0.044, 0.44, 3.9, 16], "600 K": [0.03, 0.3, 2.6, 14], "900 K": [0.019, 0.19, 1.8, 12]}, "c": {"300 K": [0.039, 0.39, 3.5, 19], "600 K": [0.028, 0.28, 2.6, 16], "900 K": [0.02, 0.19, 1.8, 14]}}, "undoped_seebeck_coefficient_microvolt_per_K": {"900 K": -159}, "undoped_seebeck_coefficient_with_scattering_by_density_of_states_microvolt_per_K": {"900 K": -417}, "undoped_seebeck_coefficient_by_axis_microvolt_per_K": {"a": {"900 K": 266}, "b": {"900 K": -477}, "c": {"900 K": -305}}, "undoped_conductivity_over_relaxation_time_1e18_per_ohm_m_s": {"900 K": 0.0013}, "undoped_conductivity_over_relaxation_time_by_axis_1e18_per_ohm_m_s": {"a": {"900 K": 0.0014}, "b": {"900 K": 0.0012}, "c": {"900 K": 0.0014}}, "undoped_carriers_of_each_sign_per_cm3": {"900 K": 4.6e+16}, "fermi_level_above_the_conduction_band_bottom_eV": {"300 K": [-0.08, -0.01, 0.08, 0.22], "600 K": [-0.23, -0.1, 0.03, 0.2], "900 K": [-0.42, -0.24, -0.06, 0.16]}, "conductivity_mass_in_electron_masses": {"300 K": [0.83, 0.84, 0.93, 1.8], "600 K": [1.1, 1.2, 1.3, 2.1], "900 K": [1.7, 1.7, 1.8, 2.5]}, "seebeck_mass_in_electron_masses": {"300 K": [0.84, 0.84, 0.94, 2.1], "600 K": [1.2, 1.2, 1.3, 1.9], "900 K": [1.5, 1.5, 1.6, 1.9]}, "highest_power_factor_over_relaxation_time_1e10_W_per_m_K2_s": {"300 K": 6.6, "600 K": 16, "900 K": 23}, "doping_at_that_power_factor_per_cm3": {"300 K": 7e+20, "600 K": 7e+20, "900 K": 7e+20}, "seebeck_coefficient_at_that_power_factor_microvolt_per_K": {"300 K": -73, "600 K": -126, "900 K": -160}, "with_a_coefficient_of_at_least_100_microvolt_per_K": {"highest_power_factor_over_relaxation_time_1e10_W_per_m_K2_s": {"300 K": 4.4}, "doping_at_that_power_factor_per_cm3": {"300 K": 2e+20}, "seebeck_coefficient_at_that_power_factor_microvolt_per_K": {"300 K": -100}}, "gap_of_these_bands_eV": 1.36}, "ground_state": {"method": "r²SCAN", "program": "dft", "energy_above_hull_meV_per_atom": 0, "magnetic_order": "none"}, "notes_on_the_results": {"notes": ["The bands have a gap of 1.36 eV, against a gap of 1.36 eV without spin–orbit coupling.", "Within 0.3 eV of their bottom, the conduction bands have minima at Γ (one valley) and at the zone-boundary point k = (0, 0.5, 0.5) (2 valleys, 0.17 eV higher). Here k is in the reciprocal axes of the conventional cell. Valleys with a barrier of under 15 meV between them count as one.", "The undoped values hang on the gap, and the coefficient above all on the assumption that electrons and holes have the same relaxation time. At 900 K they hold only for a perfect crystal, since a real one's defects can outnumber so few carriers. At 300 and 600 K the gap is too wide for the sums to give them.", "The highest power factor is sought among the dopings of 10¹⁷ to 10²¹ per cm³ that give the coefficient the carriers' own sign, and leave the Fermi level within 0.5 eV of the gap. At 300 K its coefficient is under 100 μV/K in size, so the carriers' own conduction of heat would leave a poor thermoelectric."]}, "run_times": {"this_property": ["r²SCAN+SOC single point with band energies, 3 runs (22 atoms, 48 k-points): from 22 s (bands at 30 k-points) to 61 s (bands at 115 k-points) on 16 vCPUs (AMD EPYC), summing to 1.8 min.", "BoltzTraP2, band interpolation and Boltzmann transport (22 atoms, 10 bands, 126 irreducible k-points): 4 s on 4 vCPUs (Intel Xeon).", "BoltzTraP2, band interpolation and search for valleys (22 atoms, 10 bands, 126 irreducible k-points): 2 s on 4 vCPUs (Intel Xeon).", "Together these used 29 vCPU-minutes."]}}